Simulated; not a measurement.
{"formula": "AgAuGa2Te4", "space_group": "I-4", "property": "orbital make-up of the electronic states", "method": {"name": "r²SCAN+rVV10, with Löwdin's projections of the states", "program": "our DFT code", "known_error": "In our tests on 61 crystals, our DFT code and VASP agreed within 0.05 eV on a centre and 1 point on a share nine times in ten, but another choice of orbitals often changes a share by 10 to 60% of itself, and typically moves a centre by 0.1 eV, or by 0.3 for an early metal's d and 0.7 for a metal's p."}, "notes": ["Our DFT code projects the states on free atoms' orbitals, made orthogonal by Löwdin's method, and our own script averages over energy, so counts and shares are approximate.", "A shell's centre is the mean energy of the middle 80% of its filled states, over all its element's atoms, and its marks are the means around their 10% and 90% points. Its count includes its share of the bonds, so a formally empty shell has one too.", "Energies are from the valence-band top, and states are counted down to −12 eV, or −17 for Ga 4s, Ga 4p, Te 5s and Te 5p. A shell may have gaps between its marks, so its centre is a mean and needn't be a level. Weight in a distant band can pull a mark far out, and the centre too.", "The shares of the highest filled and the lowest empty state are means over any states that are degenerate with them. Those within 0.3 eV can differ, since a flatter band nearby can outweigh that state.", "The rest of the states lies in shells that aren't named, such as most elements' outer s, or in no orbital, as between the atoms. Most metals' empty p shells aren't projected on, so their neighbours' counts and shares take in part of that weight.", "These states are calculated without spin–orbit coupling, which would split Au 5d and Te 5p, and could mix or swap the make-up of the band edges.", "The remaining notes are on the crystal's structure and ground state.", "The ground state's two gaps alone don't show whether spin–orbit coupling has inverted the bands.", "r²SCAN+rVV10 puts Cu's and Ag's filled d levels too high, so such a compound's gap is typically 0.6 to 1.1 eV too narrow, and can close.", "With spin–orbit coupling a gap in r²SCAN+rVV10 is usually too narrow, unless the bands are inverted, so it needn't be nearer the real one than the gap without."], "caution": "Some of these results are doubtful; see the notes after them.", "structure": {"cell": {"a": 6.271, "c": 12.132}, "sites": [["Ag", "2a", 0, 0, 0], ["Au", "2c", 0, 0.5, 0.25], ["Ga", "2b", 0, 0, 0.5], ["Ga", "2d", 0, 0.5, 0.75], ["Te", "8g", 0.2358, 0.2479, 0.6259]], "relaxed_in": "r²SCAN+rVV10", "starting_structure": "a calculated one from the Open Quantum Materials Database"}, "values": {"filled_shells": {"Ag 4d": {"electrons_per_atom": 9.9, "centre_eV": -4.25, "lower_mark_eV": -5.0, "upper_mark_eV": -2.5}, "Au 5d": {"electrons_per_atom": 9.8, "centre_eV": -3.91, "lower_mark_eV": -4.9, "upper_mark_eV": -1.7}, "Ga 4s": {"electrons_per_atom": 1.2, "centre_eV": -7.48, "lower_mark_eV": -12.4, "upper_mark_eV": -3.9}, "Ga 4p": {"electrons_per_atom": 1.9, "centre_eV": null, "lower_mark_eV": null, "upper_mark_eV": -1.8}, "Te 5s": {"electrons_per_atom": 1.7, "centre_eV": -11.76, "lower_mark_eV": -12.6, "upper_mark_eV": -7.3}, "Te 5p": {"electrons_per_atom": 4.4, "centre_eV": -3.21, "lower_mark_eV": -6.0, "upper_mark_eV": -0.9}}, "shares_within_0.3_eV_of_the_valence_band_top_percent": {"Te 5p": 75, "Au 5d": 12, "Ag 4d": 7, "Ga 4p": 2, "Te 5s": 1, "the rest": 4}, "shares_within_0.3_eV_of_the_conduction_band_bottom_percent": {"Ga 4s": 29, "Te 5p": 23, "Te 5s": 22, "Au 5d": 1, "Ag 4d": 1, "the rest": 23}, "shares_of_the_highest_filled_state_percent": {"Te 5p": 78, "Au 5d": 12, "Ag 4d": 7, "the rest": 3}, "shares_of_the_lowest_empty_state_percent": {"Ga 4s": 32, "Te 5s": 27, "Te 5p": 13, "Au 5d": 1, "the rest": 27}}, "ground_state": {"method": "r²SCAN+rVV10", "program": "our DFT code", "energy_above_hull_meV_per_atom": 21, "magnetic_order": "none"}, "notes_on_the_results": {"notes": ["Part of Ga 4p lies far down, among the s bands, which pull its lower mark down to −11.9 eV, and can pull its centre too, which comes out at −5.20 eV, so neither is given as a value.", "At the conduction-band bottom the band is so light that few k-points lie near it, so the shares within 0.3 eV of it may be off by 10 points."]}, "run_times": {"this_property": ["Our DFT code, r²SCAN+rVV10 single point with density of states (8 atoms, 6×6×6 k-mesh, 10×10×10 k-mesh for the density of states): 45 s on 16 vCPUs (AMD EPYC)."]}}